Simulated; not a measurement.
{"material": "amorphous Sc₀.₇Ga₀.₃O₁.₅ on GaN", "family": "amorphous insulators on GaN and silicon carbide", "design": {"channel": "GaN", "host": "Sc", "guest": "Ga", "share": 0.3, "nitrogen": 0}, "what": "one periodic stack of amorphous Sc₀.₇Ga₀.₃O₁.₅ and GaN(0001), with two interfaces", "formula": "Ga134Sc32H18N120O78", "method": "Quenched from the melt with the learned potential PET-MAD, and partly relaxed in r²SCAN with the channel's inner planes held. The barriers use this stack's line-up, HSE06 edges for the channel, and dielectric-dependent PBE0 edges for the vibrating glass. The channel is two mirrored halves, whose backs are capped with hydrogen and face each other across a gap.", "check_against_measurements": {"summary": "Barriers for holes were compared with 18 photoemission values from three groups, mostly of simple oxides on GaN. A change of insulator within one group's values was 0.63 eV off, against 1.03 eV for predicting no change, but among the metal oxides alone it was hardly better than predicting no change. Barriers for electrons failed the same check (1.6 eV off, no better than no change), and oxynitrides, the interface's own dipole and the other properties are unchecked.", "properties": {"barrier for holes": {"bar": "missed, with an error in a change of 0.63 eV, where 0.5 was allowed and predicting no change gives 1.03", "least_change_taken_as_resolved": "0.65 eV"}}, "failed": {"barrier for electrons": "an error in a change of 1.63 eV, against a bar of 0.50 and 1.60 for predicting no change"}}, "known_limit": "Against 12 measured cases on GaN and SiC, ten of this method's conduction edges were within about 0.8 eV, as often high as low. MgO's was about 3 eV too low, and that of an oxide of Al and Ti 1.5 eV too high. So a change in the barrier for electrons between insulators was no better than predicting none.", "caveats": ["By our own rule, a cell is partly crystallised if its cations' strongest Bragg peak is over half a perfect crystal's. Glassy ones have 0.15 to 0.4 of it, and some lie between.", "The hybrid's gaps of these glasses can miss those of real films by about 2 eV either way. Silica's is 9.9 eV against a measured 8.9 (Afanas'ev and Stesmans, 2000), and MgO's barriers on GaN are 2.3 eV for holes and 0.1 for electrons, against a measured 1.2 and 2.8 (Supardan and colleagues, 2019)."], "quench_ps": 13.8, "partly_crystallised": false, "strongest_bragg_peak_of_the_cations": 0.375, "barriers_ev": {"electrons": 1.343, "holes": 1.213}, "r2scan_gap_at_one_k_point_ev": 2.391, "largest_force_left_ev_angstrom": 0.079, "structure_from_learned_potential": {"lattice_angstrom": [[9.567, 5.524, 0.0], [-9.567, 5.524, 0.0], [0.0, 0.0, 46.169]], "sites_fractional": [["Ga", 0.0019, 0.5047, 0.6072], ["Ga", 0.1717, 0.8399, 0.6068], ["Ga", 0.0031, 0.0058, 0.6062], ["Ga", 0.1687, 0.3367, 0.6076], ["Ga", 0.3375, 0.6737, 0.606], ["Ga", 0.3362, 0.173, 0.6078], ["Ga", 0.5051, 0.5033, 0.6084], ["Ga", 0.6703, 0.8386, 0.6069], ["Ga", 0.5046, 0.0071, 0.6076], ["Ga", 0.6703, 0.34, 0.6091], ["Ga", 0.835, 0.6708, 0.6078], ["Ga", 0.8372, 0.1727, 0.6085], ["N", 0.1689, 0.6712, 0.5934], ["N", 0.3364, 0.0069, 0.5934], ["N", 0.1692, 0.1722, 0.5932], ["N", 0.3375, 0.5035, 0.5945], ["N", 0.5046, 0.839, 0.5931], ["N", 0.5041, 0.3376, 0.5943], ["N", 0.6688, 0.6692, 0.5936], ["N", 0.8358, 0.0063, 0.5937], ["N", 0.6723, 0.1749, 0.5945], ["N", 0.836, 0.5052, 0.5939], ["N", 0.002, 0.8371, 0.5938], ["N", 0.0038, 0.339, 0.5938], ["Ga", 0.1666, 0.667, 0.5512], ["Ga", 0.3339, 0.0011, 0.5515], ["Ga", 0.1673, 0.1675, 0.5513], ["Ga", 0.334, 0.5, 0.5518], ["Ga", 0.5009, 0.8344, 0.5512], ["Ga", 0.5009, 0.3339, 0.5519], ["Ga", 0.6668, 0.6666, 0.5515], ["Ga", 0.8335, 0.001, 0.5515], ["Ga", 0.6677, 0.168, 0.552], ["Ga", 0.8334, 0.5004, 0.5517], ["Ga", 0.0, 0.8333, 0.5515], ["Ga", 0.0003, 0.3337, 0.5516], ["N", 0.0, 0.5, 0.5376], ["N", 0.1667, 0.8333, 0.5376], ["N", 0.0, 0.0, 0.5376], ["N", 0.1667, 0.3333, 0.5376], ["N", 0.3333, 0.6667, 0.5376], ["N", 0.3333, 0.1667, 0.5376], ["N", 0.5, 0.5, 0.5376], ["N", 0.6667, 0.8333, 0.5376], ["N", 0.5, 0.0, 0.5376], ["N", 0.6667, 0.3333, 0.5376], ["N", 0.8333, 0.6667, 0.5376], ["N", 0.8333, 0.1667, 0.5376], ["Ga", 0.0, 0.5, 0.4952], ["Ga", 0.1667, 0.8333, 0.4952], ["Ga", 0.0, 0.0, 0.4952], ["Ga", 0.1667, 0.3333, 0.4952], ["Ga", 0.3333, 0.6667, 0.4952], ["Ga", 0.3333, 0.1667, 0.4952], ["Ga", 0.5, 0.5, 0.4952], ["Ga", 0.6667, 0.8333, 0.4952], ["Ga", 0.5, 0.0, 0.4952], ["Ga", 0.6667, 0.3333, 0.4952], ["Ga", 0.8333, 0.6667, 0.4952], ["Ga", 0.8333, 0.1667, 0.4952], ["N", 0.1667, 0.6667, 0.4813], ["N", 0.3333, 1.0, 0.4813], ["N", 0.1667, 0.1667, 0.4813], ["N", 0.3333, 0.5, 0.4813], ["N", 0.5, 0.8333, 0.4813], ["N", 0.5, 0.3333, 0.4813], ["N", 0.6667, 0.6667, 0.4813], ["N", 0.8333, 1.0, 0.4813], ["N", 0.6667, 0.1667, 0.4813], ["N", 0.8333, 0.5, 0.4813], ["N", 0.0, 0.8333, 0.4813], ["N", 1.0, 0.3333, 0.4813], ["Ga", 0.1667, 0.6667, 0.439], ["Ga", 0.3333, 1.0, 0.439], ["Ga", 0.1667, 0.1667, 0.439], ["Ga", 0.3333, 0.5, 0.439], ["Ga", 0.5, 0.8333, 0.439], ["Ga", 0.5, 0.3333, 0.439], ["Ga", 0.6667, 0.6667, 0.439], ["Ga", 0.8333, 1.0, 0.439], ["Ga", 0.6667, 0.1667, 0.439], ["Ga", 0.8333, 0.5, 0.439], ["Ga", 0.0, 0.8333, 0.439], ["Ga", 1.0, 0.3333, 0.439], ["N", 0.0, 0.5, 0.4251], ["N", 0.1667, 0.8333, 0.4251], ["N", 0.0, 0.0, 0.4251], ["N", 0.1667, 0.3333, 0.4251], ["N", 0.3333, 0.6667, 0.4251], ["N", 0.3333, 0.1667, 0.4251], ["N", 0.5, 0.5, 0.4251], ["N", 0.6667, 0.8333, 0.4251], ["N", 0.5, 0.0, 0.4251], ["N", 0.6667, 0.3333, 0.4251], ["N", 0.8333, 0.6667, 0.4251], ["N", 0.8333, 0.1667, 0.4251], ["Ga", 0.0, 0.5, 0.3827], ["Ga", 0.1667, 0.8333, 0.3827], ["Ga", 0.0, 0.0, 0.3827], ["Ga", 0.1667, 0.3333, 0.3827], ["Ga", 0.3333, 0.6667, 0.3827], ["Ga", 0.3333, 0.1667, 0.3827], ["Ga", 0.5, 0.5, 0.3827], ["Ga", 0.6667, 0.8333, 0.3827], ["Ga", 0.5, 0.0, 0.3827], ["Ga", 0.6667, 0.3333, 0.3827], ["Ga", 0.8333, 0.6667, 0.3827], ["Ga", 0.8333, 0.1667, 0.3827], ["N", 0.1667, 0.6667, 0.3688], ["N", 0.3333, 1.0, 0.3688], ["N", 0.1667, 0.1667, 0.3688], ["N", 0.3333, 0.5, 0.3688], ["N", 0.5, 0.8333, 0.3688], ["N", 0.5, 0.3333, 0.3688], ["N", 0.6667, 0.6667, 0.3688], ["N", 0.8333, 1.0, 0.3688], ["N", 0.6667, 0.1667, 0.3688], ["N", 0.8333, 0.5, 0.3688], ["N", 0.0, 0.8333, 0.3688], ["N", 1.0, 0.3333, 0.3688], ["H", 0.3333, 1.0, 0.3467], ["H", 0.1667, 0.1667, 0.3467], ["H", 0.3333, 0.5, 0.3467], ["H", 0.5, 0.8333, 0.3467], ["H", 0.6667, 0.6667, 0.3467], ["H", 0.6667, 0.1667, 0.3467], ["H", 0.8333, 0.5, 0.3467], ["H", 0.0, 0.8333, 0.3467], ["H", 1.0, 0.3333, 0.3467], ["Ga", 0.9988, 0.496, 0.9996], ["Ga", 0.1617, 0.8296, 0.0003], ["Ga", 0.9977, 0.9981, 0.9995], ["Ga", 0.1666, 0.3359, 0.9974], ["Ga", 0.334, 0.6647, 0.9999], ["Ga", 0.3301, 0.166, 0.0068], ["Ga", 0.5018, 0.5026, 0.9982], ["Ga", 0.6672, 0.8354, 0.0004], ["Ga", 0.5001, 0.9984, 0.0002], ["Ga", 0.6647, 0.331, 0.9984], ["Ga", 0.8326, 0.6664, 0.0001], ["Ga", 0.8343, 0.1672, 0.9988], ["N", 0.166, 0.6643, 0.0139], ["N", 0.3305, 0.9978, 0.0135], ["N", 0.1654, 0.1701, 0.0139], ["N", 0.3348, 0.4987, 0.013], ["N", 0.4986, 0.8327, 0.0143], ["N", 0.499, 0.3342, 0.0134], ["N", 0.6661, 0.6652, 0.0139], ["N", 0.8352, 0.003, 0.0139], ["N", 0.6655, 0.1655, 0.0134], ["N", 0.8304, 0.4969, 0.0132], ["N", 0.9988, 0.8318, 0.0144], ["N", 0.0007, 0.332, 0.0136], ["Ga", 0.1666, 0.6657, 0.056], ["Ga", 0.333, 0.9981, 0.0568], ["Ga", 0.1646, 0.1676, 0.0566], ["Ga", 0.3334, 0.4995, 0.0555], ["Ga", 0.4998, 0.8328, 0.0562], ["Ga", 0.502, 0.3357, 0.0565], ["Ga", 0.6666, 0.6665, 0.056], ["Ga", 0.8336, 0.0008, 0.0559], ["Ga", 0.6673, 0.1668, 0.0557], ["Ga", 0.8332, 0.4997, 0.0557], ["Ga", 0.9996, 0.833, 0.0563], ["Ga", 0.0002, 0.3331, 0.0557], ["N", 0.0, 0.5, 0.0701], ["N", 0.1667, 0.8333, 0.0701], ["N", 0.0, 0.0, 0.0701], ["N", 0.1667, 0.3333, 0.0701], ["N", 0.3333, 0.6667, 0.0701], ["N", 0.3333, 0.1667, 0.0701], ["N", 0.5, 0.5, 0.0701], ["N", 0.6667, 0.8333, 0.0701], ["N", 0.5, 0.0, 0.0701], ["N", 0.6667, 0.3333, 0.0701], ["N", 0.8333, 0.6667, 0.0701], ["N", 0.8333, 0.1667, 0.0701], ["Ga", 0.0, 0.5, 0.1125], ["Ga", 0.1667, 0.8333, 0.1125], ["Ga", 0.0, 0.0, 0.1125], ["Ga", 0.1667, 0.3333, 0.1125], ["Ga", 0.3333, 0.6667, 0.1125], ["Ga", 0.3333, 0.1667, 0.1125], ["Ga", 0.5, 0.5, 0.1125], ["Ga", 0.6667, 0.8333, 0.1125], ["Ga", 0.5, 0.0, 0.1125], ["Ga", 0.6667, 0.3333, 0.1125], ["Ga", 0.8333, 0.6667, 0.1125], ["Ga", 0.8333, 0.1667, 0.1125], ["N", 0.1667, 0.6667, 0.1264], ["N", 0.3333, 1.0, 0.1264], ["N", 0.1667, 0.1667, 0.1264], ["N", 0.3333, 0.5, 0.1264], ["N", 0.5, 0.8333, 0.1264], ["N", 0.5, 0.3333, 0.1264], ["N", 0.6667, 0.6667, 0.1264], ["N", 0.8333, 1.0, 0.1264], ["N", 0.6667, 0.1667, 0.1264], ["N", 0.8333, 0.5, 0.1264], ["N", 0.0, 0.8333, 0.1264], ["N", 1.0, 0.3333, 0.1264], ["Ga", 0.1667, 0.6667, 0.1688], ["Ga", 0.3333, 1.0, 0.1688], ["Ga", 0.1667, 0.1667, 0.1688], ["Ga", 0.3333, 0.5, 0.1688], ["Ga", 0.5, 0.8333, 0.1688], ["Ga", 0.5, 0.3333, 0.1688], ["Ga", 0.6667, 0.6667, 0.1688], ["Ga", 0.8333, 1.0, 0.1688], ["Ga", 0.6667, 0.1667, 0.1688], ["Ga", 0.8333, 0.5, 0.1688], ["Ga", 0.0, 0.8333, 0.1688], ["Ga", 1.0, 0.3333, 0.1688], ["N", 0.0, 0.5, 0.1826], ["N", 0.1667, 0.8333, 0.1826], ["N", 0.0, 0.0, 0.1826], ["N", 0.1667, 0.3333, 0.1826], ["N", 0.3333, 0.6667, 0.1826], ["N", 0.3333, 0.1667, 0.1826], ["N", 0.5, 0.5, 0.1826], ["N", 0.6667, 0.8333, 0.1826], ["N", 0.5, 0.0, 0.1826], ["N", 0.6667, 0.3333, 0.1826], ["N", 0.8333, 0.6667, 0.1826], ["N", 0.8333, 0.1667, 0.1826], ["Ga", 0.0, 0.5, 0.225], ["Ga", 0.1667, 0.8333, 0.225], ["Ga", 0.0, 0.0, 0.225], ["Ga", 0.1667, 0.3333, 0.225], ["Ga", 0.3333, 0.6667, 0.225], ["Ga", 0.3333, 0.1667, 0.225], ["Ga", 0.5, 0.5, 0.225], ["Ga", 0.6667, 0.8333, 0.225], ["Ga", 0.5, 0.0, 0.225], ["Ga", 0.6667, 0.3333, 0.225], ["Ga", 0.8333, 0.6667, 0.225], ["Ga", 0.8333, 0.1667, 0.225], ["N", 0.1667, 0.6667, 0.2389], ["N", 0.3333, 1.0, 0.2389], ["N", 0.1667, 0.1667, 0.2389], ["N", 0.3333, 0.5, 0.2389], ["N", 0.5, 0.8333, 0.2389], ["N", 0.5, 0.3333, 0.2389], ["N", 0.6667, 0.6667, 0.2389], ["N", 0.8333, 1.0, 0.2389], ["N", 0.6667, 0.1667, 0.2389], ["N", 0.8333, 0.5, 0.2389], ["N", 0.0, 0.8333, 0.2389], ["N", 1.0, 0.3333, 0.2389], ["H", 0.3333, 1.0, 0.261], ["H", 0.1667, 0.1667, 0.261], ["H", 0.3333, 0.5, 0.261], ["H", 0.5, 0.8333, 0.261], ["H", 0.6667, 0.6667, 0.261], ["H", 0.6667, 0.1667, 0.261], ["H", 0.8333, 0.5, 0.261], ["H", 0.0, 0.8333, 0.261], ["H", 1.0, 0.3333, 0.261], ["O", 0.0068, 0.0134, 0.6465], ["Sc", 0.3618, 0.6798, 0.727], ["O", 0.4222, 0.5536, 0.8015], ["Sc", 0.7819, 0.1826, 0.742], ["O", 0.9495, 0.1527, 0.809], ["O", 0.6577, 0.3456, 0.8567], ["Sc", 0.3456, 0.864, 0.8316], ["Sc", 0.6581, 0.156, 0.9376], ["O", 0.3318, 0.8276, 0.7455], ["Sc", 0.0054, 0.6783, 0.6708], ["Sc", 0.1704, 0.8432, 0.727], ["O", 0.3598, 0.3529, 0.9101], ["Ga", 0.0017, 0.9888, 0.9261], ["Ga", 0.0039, 0.179, 0.6691], ["O", 0.1589, 0.3085, 0.8531], ["O", 0.4999, 0.5065, 0.8542], ["O", 0.852, 0.6863, 0.8567], ["Ga", 0.3342, 0.8247, 0.9462], ["Sc", 0.189, 0.2089, 0.889], ["Sc", 0.831, 0.0165, 0.8829], ["O", 0.6911, 0.3667, 0.6493], ["O", 0.4476, 0.1382, 0.7498], ["O", 0.1643, 0.3391, 0.6486], ["Ga", 0.5542, 0.7282, 0.7897], ["O", 0.1783, 0.8443, 0.857], ["Sc", 0.4718, 0.9767, 0.7715], ["O", 0.3347, 0.6922, 0.8563], ["O", 0.1737, 0.6831, 0.6964], ["O", 0.4807, 0.8076, 0.6957], ["Sc", 0.537, 0.3666, 0.9283], ["O", 0.6797, 0.8241, 0.6465], ["Sc", 0.1004, 0.1302, 0.8237], ["O", 0.0034, 0.0121, 0.8596], ["Ga", 0.6912, 0.7073, 0.7335], ["O", 0.8331, 0.5171, 0.6967], ["O", 0.3368, 0.5209, 0.6927], ["O", 0.7482, 0.6026, 0.7547], ["O", 0.6854, 0.0836, 0.7764], ["O", 0.0109, 0.3538, 0.6939], ["O", 0.0056, 0.5137, 0.6479], ["O", 0.3192, 0.1879, 0.6472], ["O", 0.9709, 0.1895, 0.743], ["O", 0.5275, 0.6812, 0.9068], ["O", 0.1685, 0.3627, 0.9579], ["O", 0.3327, 0.011, 0.6964], ["Sc", 0.2831, 0.1034, 0.7747], ["Sc", 0.7472, 0.006, 0.8136], ["Ga", 0.0044, 0.0523, 0.7255], ["O", 0.0154, 0.7099, 0.7519], ["Sc", 0.1559, 0.6385, 0.884], ["O", 0.5067, 0.1767, 0.9067], ["Sc", 0.3222, 0.0133, 0.8879], ["O", 0.1572, 0.1721, 0.695], ["Ga", 0.4935, 0.1785, 0.7106], ["O", 0.7431, 0.8298, 0.7973], ["O", 0.8006, 0.1476, 0.8513], ["O", 0.6783, 0.5288, 0.9042], ["O", 0.6605, 0.0211, 0.9034], ["O", 0.6737, 0.6686, 0.694], ["O", 0.5018, 0.0057, 0.6462], ["O", 0.2239, 0.484, 0.7487], ["Ga", 0.2542, 0.423, 0.7837], ["Sc", 0.8356, 0.5037, 0.8809], ["O", 0.6712, 0.8527, 0.8591], ["O", 0.6837, 0.8385, 0.962], ["Sc", 0.6739, 0.6754, 0.8734], ["O", 0.4844, 0.9891, 0.96], ["O", 0.8838, 0.0291, 0.6935], ["O", 0.1633, 0.8037, 0.96], ["O", 0.8384, 0.6743, 0.6486], ["Ga", 0.9911, 0.6529, 0.9453], ["O", 0.5118, 0.5021, 0.6496], ["Sc", 0.9217, 0.8161, 0.774], ["O", 0.4753, 0.9941, 0.8599], ["Sc", 0.6879, 0.7051, 0.9379], ["O", 0.8508, 0.8804, 0.741], ["O", 0.8052, 0.3124, 0.9061], ["O", 0.2471, 0.2522, 0.79], ["Sc", 0.3382, 0.3416, 0.6759], ["O", 0.0493, 0.9276, 0.8085], ["O", 0.5119, 0.5083, 0.9574], ["Ga", 0.8653, 0.5459, 0.7376], ["O", 0.3394, 0.6784, 0.6463], ["O", 0.9997, 0.6409, 0.9064], ["O", 0.5358, 0.7054, 0.7491], ["O", 0.8333, 0.8558, 0.9084], ["O", 0.4965, 0.8536, 0.8032], ["Sc", 0.508, 0.8355, 0.8863], ["O", 0.0252, 0.8474, 0.6933], ["Sc", 0.8146, 0.321, 0.6742], ["Sc", 0.8413, 0.8515, 0.6717], ["Sc", 0.336, 0.5094, 0.9323], ["O", 0.1744, 0.4936, 0.9075], ["O", 0.8333, 0.1928, 0.9592], ["O", 0.3435, 0.6723, 0.9595], ["Sc", 0.995, 0.3315, 0.8373], ["O", 0.3245, 0.1774, 0.8593], ["O", 0.9944, 0.4914, 0.8587], ["O", 0.8612, 0.1974, 0.6484], ["Sc", 0.5107, 0.6825, 0.6696], ["O", 0.5076, 0.3442, 0.6963], ["O", 0.845, 0.672, 0.9596], ["O", 0.3424, 0.9901, 0.7991], ["O", 0.0495, 0.0116, 0.9627], ["O", 0.1223, 0.9958, 0.7475], ["O", 0.1673, 0.0273, 0.9068], ["Sc", 0.6588, 0.1762, 0.8751], ["O", 0.9989, 0.1554, 0.9099], ["O", 0.6731, 0.1976, 0.707], ["O", 0.8981, 0.3968, 0.7466], ["O", 0.3276, 0.8307, 0.9066], ["O", 0.9909, 0.4959, 0.9595], ["O", 0.1553, 0.4579, 0.8113], ["Ga", 0.0522, 0.3778, 0.7334], ["Sc", 0.3686, 0.8693, 0.6709], ["Sc", 0.1809, 0.0195, 0.67], ["O", 0.1764, 0.8458, 0.6472], ["Ga", 0.0144, 0.8514, 0.8482], ["O", 0.6259, 0.3032, 0.9594], ["Sc", 0.9972, 0.339, 0.9329], ["Ga", 0.4916, 0.3398, 0.8606], ["Sc", 0.1734, 0.5178, 0.6702], ["Sc", 0.3239, 0.5154, 0.8415], ["Ga", 0.664, 0.4953, 0.6739]]}, "structure_after_r2scan": {"lattice_angstrom": [[9.567, 5.524, 0.0], [-9.567, 5.524, 0.0], [0.0, 0.0, 46.169]], "sites_fractional": [["Ga", 0.0007, 0.5006, 0.6074], ["Ga", 0.1706, 0.8356, 0.607], ["Ga", 0.002, 0.0017, 0.6065], ["Ga", 0.1675, 0.3326, 0.6076], ["Ga", 0.3364, 0.6694, 0.6062], ["Ga", 0.3348, 0.1688, 0.6079], ["Ga", 0.5039, 0.4991, 0.6085], ["Ga", 0.6692, 0.8344, 0.6074], ["Ga", 0.5033, 0.0028, 0.6079], ["Ga", 0.6694, 0.336, 0.6092], ["Ga", 0.8342, 0.6671, 0.608], ["Ga", 0.836, 0.1686, 0.6086], ["N", 0.168, 0.6674, 0.5936], ["N", 0.3354, 0.0031, 0.5937], ["N", 0.168, 0.1683, 0.5933], ["N", 0.3365, 0.4996, 0.5946], ["N", 0.5035, 0.8351, 0.5934], ["N", 0.5031, 0.3337, 0.5944], ["N", 0.6678, 0.6655, 0.5939], ["N", 0.8348, 0.0022, 0.594], ["N", 0.6711, 0.171, 0.5947], ["N", 0.8349, 0.5014, 0.594], ["N", 0.0014, 0.8336, 0.594], ["N", 0.0026, 0.3352, 0.5939], ["Ga", 0.1665, 0.6667, 0.5513], ["Ga", 0.3338, 0.0007, 0.5516], ["Ga", 0.1671, 0.1671, 0.5513], ["Ga", 0.3339, 0.4996, 0.5518], ["Ga", 0.5008, 0.834, 0.5514], ["Ga", 0.5007, 0.3334, 0.5519], ["Ga", 0.6668, 0.6663, 0.5517], ["Ga", 0.8333, 0.0006, 0.5516], ["Ga", 0.6675, 0.1677, 0.5521], ["Ga", 0.8333, 0.5001, 0.5518], ["Ga", 1.0, 0.8331, 0.5516], ["Ga", 0.0003, 0.3335, 0.5517], ["N", 0.0, 0.5, 0.5376], ["N", 0.1667, 0.8333, 0.5376], ["N", 0.0, 0.0, 0.5376], ["N", 0.1667, 0.3333, 0.5376], ["N", 0.3333, 0.6667, 0.5376], ["N", 0.3333, 0.1667, 0.5376], ["N", 0.5, 0.5, 0.5376], ["N", 0.6667, 0.8333, 0.5376], ["N", 0.5, 0.0, 0.5376], ["N", 0.6667, 0.3333, 0.5376], ["N", 0.8333, 0.6667, 0.5376], ["N", 0.8333, 0.1667, 0.5376], ["Ga", 0.0, 0.5, 0.4952], ["Ga", 0.1667, 0.8333, 0.4952], ["Ga", 0.0, 0.0, 0.4952], ["Ga", 0.1667, 0.3333, 0.4952], ["Ga", 0.3333, 0.6667, 0.4952], ["Ga", 0.3333, 0.1667, 0.4952], ["Ga", 0.5, 0.5, 0.4952], ["Ga", 0.6667, 0.8333, 0.4952], ["Ga", 0.5, 0.0, 0.4952], ["Ga", 0.6667, 0.3333, 0.4952], ["Ga", 0.8333, 0.6667, 0.4952], ["Ga", 0.8333, 0.1667, 0.4952], ["N", 0.1667, 0.6667, 0.4813], ["N", 0.3333, 1.0, 0.4813], ["N", 0.1667, 0.1667, 0.4813], ["N", 0.3333, 0.5, 0.4813], ["N", 0.5, 0.8333, 0.4813], ["N", 0.5, 0.3333, 0.4813], ["N", 0.6667, 0.6667, 0.4813], ["N", 0.8333, 1.0, 0.4813], ["N", 0.6667, 0.1667, 0.4813], ["N", 0.8333, 0.5, 0.4813], ["N", 0.0, 0.8333, 0.4813], ["N", 1.0, 0.3333, 0.4813], ["Ga", 0.1667, 0.6667, 0.439], ["Ga", 0.3333, 1.0, 0.439], ["Ga", 0.1667, 0.1667, 0.439], ["Ga", 0.3333, 0.5, 0.439], ["Ga", 0.5, 0.8333, 0.439], ["Ga", 0.5, 0.3333, 0.439], ["Ga", 0.6667, 0.6667, 0.439], ["Ga", 0.8333, 1.0, 0.439], ["Ga", 0.6667, 0.1667, 0.439], ["Ga", 0.8333, 0.5, 0.439], ["Ga", 0.0, 0.8333, 0.439], ["Ga", 1.0, 0.3333, 0.439], ["N", 0.0, 0.5, 0.4251], ["N", 0.1667, 0.8333, 0.4251], ["N", 0.0, 0.0, 0.4251], ["N", 0.1667, 0.3333, 0.4251], ["N", 0.3333, 0.6667, 0.4251], ["N", 0.3333, 0.1667, 0.4251], ["N", 0.5, 0.5, 0.4251], ["N", 0.6667, 0.8333, 0.4251], ["N", 0.5, 0.0, 0.4251], ["N", 0.6667, 0.3333, 0.4251], ["N", 0.8333, 0.6667, 0.4251], ["N", 0.8333, 0.1667, 0.4251], ["Ga", 0.0, 0.5, 0.3827], ["Ga", 0.1667, 0.8333, 0.3827], ["Ga", 0.0, 0.0, 0.3827], ["Ga", 0.1667, 0.3333, 0.3827], ["Ga", 0.3333, 0.6667, 0.3827], ["Ga", 0.3333, 0.1667, 0.3827], ["Ga", 0.5, 0.5, 0.3827], ["Ga", 0.6667, 0.8333, 0.3827], ["Ga", 0.5, 0.0, 0.3827], ["Ga", 0.6667, 0.3333, 0.3827], ["Ga", 0.8333, 0.6667, 0.3827], ["Ga", 0.8333, 0.1667, 0.3827], ["N", 0.1667, 0.6667, 0.3688], ["N", 0.3333, 1.0, 0.3688], ["N", 0.1667, 0.1667, 0.3688], ["N", 0.3333, 0.5, 0.3688], ["N", 0.5, 0.8333, 0.3688], ["N", 0.5, 0.3333, 0.3688], ["N", 0.6667, 0.6667, 0.3688], ["N", 0.8333, 1.0, 0.3688], ["N", 0.6667, 0.1667, 0.3688], ["N", 0.8333, 0.5, 0.3688], ["N", 0.0, 0.8333, 0.3688], ["N", 1.0, 0.3333, 0.3688], ["H", 0.3333, 1.0, 0.3467], ["H", 0.1667, 0.1667, 0.3467], ["H", 0.3333, 0.5, 0.3467], ["H", 0.5, 0.8333, 0.3467], ["H", 0.6667, 0.6667, 0.3467], ["H", 0.6667, 0.1667, 0.3467], ["H", 0.8333, 0.5, 0.3467], ["H", 0.0, 0.8333, 0.3467], ["H", 1.0, 0.3333, 0.3467], ["Ga", 0.9969, 0.4949, 0.9997], ["Ga", 0.1599, 0.8282, 0.0003], ["Ga", 0.9962, 0.997, 0.9997], ["Ga", 0.1641, 0.3345, 0.9977], ["Ga", 0.3322, 0.6636, 1.0], ["Ga", 0.3287, 0.1649, 0.0065], ["Ga", 0.4997, 0.5011, 0.9983], ["Ga", 0.6653, 0.8338, 0.0004], ["Ga", 0.4981, 0.9969, 0.0003], ["Ga", 0.662, 0.3293, 0.9983], ["Ga", 0.8307, 0.6652, 0.0001], ["Ga", 0.8319, 0.1662, 0.9988], ["N", 0.1644, 0.6631, 0.014], ["N", 0.3287, 0.9966, 0.0136], ["N", 0.1638, 0.1687, 0.0139], ["N", 0.3329, 0.4977, 0.0131], ["N", 0.497, 0.8316, 0.0144], ["N", 0.4974, 0.3333, 0.0135], ["N", 0.6645, 0.6638, 0.0139], ["N", 0.8332, 0.0018, 0.0138], ["N", 0.6634, 0.1644, 0.0134], ["N", 0.8284, 0.4955, 0.0132], ["N", 0.9973, 0.8307, 0.0144], ["N", 0.9985, 0.331, 0.0137], ["Ga", 0.1664, 0.6655, 0.056], ["Ga", 0.3329, 0.998, 0.0568], ["Ga", 0.1645, 0.1676, 0.0565], ["Ga", 0.3333, 0.4995, 0.0554], ["Ga", 0.4997, 0.8327, 0.0562], ["Ga", 0.5018, 0.3356, 0.0564], ["Ga", 0.6665, 0.6663, 0.0559], ["Ga", 0.8333, 0.0008, 0.0558], ["Ga", 0.667, 0.1667, 0.0557], ["Ga", 0.833, 0.4995, 0.0556], ["Ga", 0.9994, 0.8328, 0.0562], ["Ga", 0.9999, 0.333, 0.0557], ["N", 0.0, 0.5, 0.0701], ["N", 0.1667, 0.8333, 0.0701], ["N", 0.0, 0.0, 0.0701], ["N", 0.1667, 0.3333, 0.0701], ["N", 0.3333, 0.6667, 0.0701], ["N", 0.3333, 0.1667, 0.0701], ["N", 0.5, 0.5, 0.0701], ["N", 0.6667, 0.8333, 0.0701], ["N", 0.5, 0.0, 0.0701], ["N", 0.6667, 0.3333, 0.0701], ["N", 0.8333, 0.6667, 0.0701], ["N", 0.8333, 0.1667, 0.0701], ["Ga", 0.0, 0.5, 0.1125], ["Ga", 0.1667, 0.8333, 0.1125], ["Ga", 0.0, 0.0, 0.1125], ["Ga", 0.1667, 0.3333, 0.1125], ["Ga", 0.3333, 0.6667, 0.1125], ["Ga", 0.3333, 0.1667, 0.1125], ["Ga", 0.5, 0.5, 0.1125], ["Ga", 0.6667, 0.8333, 0.1125], ["Ga", 0.5, 0.0, 0.1125], ["Ga", 0.6667, 0.3333, 0.1125], ["Ga", 0.8333, 0.6667, 0.1125], ["Ga", 0.8333, 0.1667, 0.1125], ["N", 0.1667, 0.6667, 0.1264], ["N", 0.3333, 1.0, 0.1264], ["N", 0.1667, 0.1667, 0.1264], ["N", 0.3333, 0.5, 0.1264], ["N", 0.5, 0.8333, 0.1264], ["N", 0.5, 0.3333, 0.1264], ["N", 0.6667, 0.6667, 0.1264], ["N", 0.8333, 1.0, 0.1264], ["N", 0.6667, 0.1667, 0.1264], ["N", 0.8333, 0.5, 0.1264], ["N", 0.0, 0.8333, 0.1264], ["N", 1.0, 0.3333, 0.1264], ["Ga", 0.1667, 0.6667, 0.1688], ["Ga", 0.3333, 1.0, 0.1688], ["Ga", 0.1667, 0.1667, 0.1688], ["Ga", 0.3333, 0.5, 0.1688], ["Ga", 0.5, 0.8333, 0.1688], ["Ga", 0.5, 0.3333, 0.1688], ["Ga", 0.6667, 0.6667, 0.1688], ["Ga", 0.8333, 1.0, 0.1688], ["Ga", 0.6667, 0.1667, 0.1688], ["Ga", 0.8333, 0.5, 0.1688], ["Ga", 0.0, 0.8333, 0.1688], ["Ga", 1.0, 0.3333, 0.1688], ["N", 0.0, 0.5, 0.1826], ["N", 0.1667, 0.8333, 0.1826], ["N", 0.0, 0.0, 0.1826], ["N", 0.1667, 0.3333, 0.1826], ["N", 0.3333, 0.6667, 0.1826], ["N", 0.3333, 0.1667, 0.1826], ["N", 0.5, 0.5, 0.1826], ["N", 0.6667, 0.8333, 0.1826], ["N", 0.5, 0.0, 0.1826], ["N", 0.6667, 0.3333, 0.1826], ["N", 0.8333, 0.6667, 0.1826], ["N", 0.8333, 0.1667, 0.1826], ["Ga", 0.0, 0.5, 0.225], ["Ga", 0.1667, 0.8333, 0.225], ["Ga", 0.0, 0.0, 0.225], ["Ga", 0.1667, 0.3333, 0.225], ["Ga", 0.3333, 0.6667, 0.225], ["Ga", 0.3333, 0.1667, 0.225], ["Ga", 0.5, 0.5, 0.225], ["Ga", 0.6667, 0.8333, 0.225], ["Ga", 0.5, 0.0, 0.225], ["Ga", 0.6667, 0.3333, 0.225], ["Ga", 0.8333, 0.6667, 0.225], ["Ga", 0.8333, 0.1667, 0.225], ["N", 0.1667, 0.6667, 0.2389], ["N", 0.3333, 1.0, 0.2389], ["N", 0.1667, 0.1667, 0.2389], ["N", 0.3333, 0.5, 0.2389], ["N", 0.5, 0.8333, 0.2389], ["N", 0.5, 0.3333, 0.2389], ["N", 0.6667, 0.6667, 0.2389], ["N", 0.8333, 1.0, 0.2389], ["N", 0.6667, 0.1667, 0.2389], ["N", 0.8333, 0.5, 0.2389], ["N", 0.0, 0.8333, 0.2389], ["N", 1.0, 0.3333, 0.2389], ["H", 0.3333, 1.0, 0.261], ["H", 0.1667, 0.1667, 0.261], ["H", 0.3333, 0.5, 0.261], ["H", 0.5, 0.8333, 0.261], ["H", 0.6667, 0.6667, 0.261], ["H", 0.6667, 0.1667, 0.261], ["H", 0.8333, 0.5, 0.261], ["H", 0.0, 0.8333, 0.261], ["H", 1.0, 0.3333, 0.261], ["O", 0.0034, 0.0047, 0.6469], ["Sc", 0.3549, 0.6667, 0.727], ["O", 0.4104, 0.5424, 0.8015], ["Sc", 0.7763, 0.166, 0.7419], ["O", 0.9376, 0.138, 0.8099], ["O", 0.6473, 0.338, 0.8571], ["Sc", 0.3353, 0.8534, 0.8318], ["Sc", 0.6513, 0.1504, 0.9373], ["O", 0.3246, 0.8142, 0.7458], ["Sc", 0.0018, 0.6682, 0.6711], ["Sc", 0.165, 0.832, 0.7273], ["O", 0.3506, 0.3456, 0.9108], ["Ga", 0.9936, 0.9816, 0.9262], ["Ga", 0.0011, 0.1686, 0.6692], ["O", 0.1474, 0.2983, 0.8536], ["O", 0.4876, 0.4971, 0.8547], ["O", 0.8431, 0.6773, 0.8573], ["Ga", 0.3294, 0.8202, 0.9463], ["Sc", 0.1813, 0.2021, 0.8894], ["Sc", 0.8227, 0.0093, 0.8831], ["O", 0.689, 0.3586, 0.6495], ["O", 0.4424, 0.1257, 0.7498], ["O", 0.162, 0.3303, 0.6487], ["Ga", 0.5447, 0.7154, 0.7897], ["O", 0.169, 0.8349, 0.8574], ["Sc", 0.4639, 0.9634, 0.7717], ["O", 0.3241, 0.6822, 0.8563], ["O", 0.1694, 0.672, 0.6965], ["O", 0.4755, 0.7964, 0.696], ["Sc", 0.5285, 0.3592, 0.9283], ["O", 0.6768, 0.8157, 0.6469], ["Sc", 0.0908, 0.1184, 0.8239], ["O", 0.9957, 0.0029, 0.8601], ["Ga", 0.6841, 0.6925, 0.7337], ["O", 0.8295, 0.5066, 0.6969], ["O", 0.333, 0.5106, 0.6928], ["O", 0.7399, 0.5871, 0.755], ["O", 0.6781, 0.0671, 0.776], ["O", 0.0064, 0.3415, 0.694], ["O", 0.0029, 0.5047, 0.648], ["O", 0.3158, 0.1775, 0.6473], ["O", 0.9678, 0.1773, 0.7437], ["O", 0.5202, 0.6742, 0.9068], ["O", 0.1625, 0.359, 0.9583], ["O", 0.3281, 0.9992, 0.6968], ["Sc", 0.2792, 0.095, 0.7748], ["Sc", 0.736, 0.991, 0.8142], ["Ga", 0.0001, 0.0398, 0.7259], ["O", 0.0082, 0.6983, 0.7522], ["Sc", 0.1465, 0.6303, 0.884], ["O", 0.4975, 0.1683, 0.9068], ["Sc", 0.3132, 0.005, 0.8881], ["O", 0.1547, 0.162, 0.6951], ["Ga", 0.4898, 0.1664, 0.7107], ["O", 0.7335, 0.8151, 0.7973], ["O", 0.7903, 0.1382, 0.8516], ["O", 0.6703, 0.523, 0.9046], ["O", 0.6514, 0.0138, 0.9033], ["O", 0.6691, 0.6568, 0.6941], ["O", 0.4982, 0.9959, 0.6465], ["O", 0.2159, 0.4723, 0.7487], ["Ga", 0.2441, 0.4102, 0.7837], ["Sc", 0.8267, 0.4948, 0.8812], ["O", 0.6633, 0.845, 0.8591], ["O", 0.6761, 0.8308, 0.9621], ["Sc", 0.664, 0.6662, 0.8733], ["O", 0.4794, 0.9846, 0.9602], ["O", 0.8813, 0.0198, 0.6941], ["O", 0.1587, 0.7991, 0.9601], ["O", 0.8379, 0.6681, 0.6487], ["Ga", 0.9861, 0.6489, 0.9454], ["O", 0.5084, 0.4926, 0.6497], ["Sc", 0.913, 0.8019, 0.7745], ["O", 0.4651, 0.9845, 0.86], ["Sc", 0.6819, 0.6986, 0.9377], ["O", 0.8463, 0.8649, 0.7407], ["O", 0.7946, 0.3053, 0.9063], ["O", 0.2385, 0.2406, 0.7906], ["Sc", 0.3351, 0.3317, 0.676], ["O", 0.0389, 0.915, 0.8089], ["O", 0.5063, 0.5027, 0.9575], ["Ga", 0.8593, 0.5331, 0.738], ["O", 0.336, 0.6688, 0.6465], ["O", 0.9908, 0.6329, 0.9067], ["O", 0.529, 0.6923, 0.7491], ["O", 0.8252, 0.8495, 0.9085], ["O", 0.487, 0.8406, 0.8036], ["Sc", 0.4995, 0.8271, 0.8861], ["O", 0.0221, 0.8376, 0.6935], ["Sc", 0.8102, 0.3099, 0.6744], ["Sc", 0.838, 0.8416, 0.6723], ["Sc", 0.33, 0.5047, 0.9324], ["O", 0.1671, 0.4879, 0.908], ["O", 0.8271, 0.1893, 0.9593], ["O", 0.3392, 0.6683, 0.9598], ["Sc", 0.983, 0.3191, 0.8376], ["O", 0.3153, 0.1691, 0.8598], ["O", 0.9852, 0.4805, 0.8592], ["O", 0.8586, 0.1885, 0.6486], ["Sc", 0.5071, 0.6729, 0.6698], ["O", 0.5038, 0.3326, 0.6965], ["O", 0.8402, 0.6682, 0.9597], ["O", 0.3348, 0.9795, 0.799], ["O", 0.043, 0.0079, 0.9627], ["O", 0.1195, 0.9865, 0.7475], ["O", 0.1598, 0.0204, 0.9073], ["Sc", 0.6478, 0.1669, 0.8749], ["O", 0.991, 0.1488, 0.9101], ["O", 0.6688, 0.1848, 0.7072], ["O", 0.8903, 0.3822, 0.7462], ["O", 0.3198, 0.8228, 0.9069], ["O", 0.9861, 0.4922, 0.9597], ["O", 0.1433, 0.4438, 0.8111], ["Ga", 0.045, 0.364, 0.7334], ["Sc", 0.3644, 0.8587, 0.671], ["Sc", 0.1782, 0.0097, 0.6702], ["O", 0.1729, 0.8362, 0.6475], ["Ga", 0.0049, 0.8416, 0.8487], ["O", 0.6174, 0.2966, 0.9596], ["Sc", 0.9917, 0.334, 0.9331], ["Ga", 0.4813, 0.3315, 0.8597], ["Sc", 0.1692, 0.507, 0.6704], ["Sc", 0.311, 0.5042, 0.8413], ["Ga", 0.6599, 0.4843, 0.6743]]}, "definitions": "The barrier for holes is the channel's valence edge less the insulator's, and that for electrons is the insulator's conduction edge less the channel's. By our own rule, the glass's valence edge passes over one filled level for every 20 anions, which in oxides usually puts it 0.2 to 0.7 eV under the highest, and with nitrogen can put it further. Its conduction edge passes over up to as many empty levels that are spread over fewer than ten atoms.", "run_times": ["r²SCAN and HSE06 on the channel's crystal (4 atoms): 11 s on 16 vCPUs (Intel Xeon).", "melt, quench and vibrations of the glass with PET-MAD, 6 runs (110 atoms): 2,546 to 2,725 s each on 4 vCPUs (Intel Xeon).", "r²SCAN relaxation of the glass in the DFT code, 6 runs (110 atoms): 106 to 721 s each on 16 vCPUs (AMD EPYC, Intel Xeon).", "levels of the glass in the DFT code, once with HSE06 and twice with dielectric-dependent PBE0, 6 runs (110 atoms): 258 to 551 s each on 16 vCPUs (AMD EPYC, Intel Xeon).", "melt and quench of the insulator on the channel with PET-MAD, 10 runs (292 atoms): 1,356 to 5,800 s each on 16 vCPUs (AMD EPYC).", "r²SCAN relaxation of the stack in the DFT code, 10 runs (382 atoms): 330 to 889 s each on 16 vCPUs (AMD EPYC, Intel Xeon)."]}